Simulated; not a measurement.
{"formula": "Ga2S3", "space_group": "Cc", "property": "the electronic and static permittivities, Born charges and optical vibrations at Γ", "method": {"name": "the dielectric response, starting from the crystal as relaxed in r²SCAN0", "program": "our DFT code", "run_in": "r²SCAN0", "by_quantity": ["birefringence: r²SCAN0, of the electrons alone, at long wavelengths; in size", "refractive index: r²SCAN0, of the electrons alone, at long wavelengths"], "in_general": "Perturbation theory gives the electronic permittivity and, except in most magnets, the Born charges. Where it can't take the ground state's functional, another stands in. Harmonic vibrations give the ions' part. Against measurements, r²SCAN's electronic permittivity was typically 5% off (HSE06's 2%), at worst 31% high or 66% low, and the top frequency 3%. Across 120 crystals, r²SCAN's static permittivity was typically 4% off below 20, and 21% above. Our DFT code gives the electrons' response and force constants. A repeat uses VASP. Our own scripts take slopes where runs give only forces or Berry phases, impose symmetry and sum rules, find the modes, and apply Gonze and Lee's formulas.", "caveats": ["Our DFT code calculated the response to a field and the vibrations at Γ by perturbation theory in r²SCAN0, for the relaxed crystal. The force constants come from a coarser k-mesh than usual, and are corrected by the change that r²SCAN shows between the two. The field's k-mesh was a little too coarse. So the response is corrected by two thirds of the change that r²SCAN shows from that mesh to a converged one, since HSE06's electronic permittivity changed by about that share in our tests.", "Those differ slightly, which adds to the error of any difference between the runs, and can by itself fail a check."]}, "values": {"electronic_permittivity": 5.0, "static_permittivity": 8.7, "refractive_index": 2.236, "birefringence": 0.054, "lowest_optical_vibration_at_Γ_in_cm⁻¹": 76, "highest_vibration_at_Γ_without_the_longitudinal_shift_in_cm⁻¹": 421, "highest_vibration_at_Γ_with_the_longitudinal_shift_in_cm⁻¹": 450}, "structure": {"cell": {"a": 11.228, "b": 6.445, "c": 7.038, "beta": 121.15}, "sites": [["Ga", "4a", 0, 0.0666, 0], ["Ga", "4a", 0.1589, 0.4024, 0.4902], ["S", "4a", 0.0316, 0.412, 0.108], ["S", "4a", 0.2013, 0.0897, 0.6333], ["S", "4a", 0.3634, 0.4155, 0.1174]], "relaxed_in": "r²SCAN0", "starting_structure": "a measured one from the Crystallography Open Database"}, "notes_on_the_results": {"notes": ["Our DFT code calculated the response to a field and the vibrations at Γ by perturbation theory in r²SCAN0, for the relaxed crystal. The force constants come from a coarser k-mesh than usual, and are corrected by the change that r²SCAN shows between the two. The field's k-mesh was a little too coarse. So the response is corrected by two thirds of the change that r²SCAN shows from that mesh to a converged one, since HSE06's electronic permittivity changed by about that share in our tests. Uncorrected, its mean is 4.92.", "Electronic permittivity ε∞, with the ions held: 5.00 along b, and from 4.88 to 5.12 in the plane of a and c, with a mean of 5.00. Well below the gap and above the vibrations, the mean gives a refractive index of 2.236, and the birefringence is 0.054.", "Born charges in e, as means over directions: Ga1 +2.69 (principal values +2.44, +2.56 and +3.07), Ga2 +2.68 (principal values +2.32, +2.64 and +3.07), S1 −1.89 (principal values −2.48, −2.27 and −0.91), S2 −1.61 (principal values −2.49, −1.27 and −1.07), S3 −1.87 (principal values −2.40, −2.31 and −0.90).", "Static permittivity, with the ions free and the cell held: 7.93 along b, and from 7.22 to 11.0 in the plane of a and c, with a mean of 8.72. Of the 3.72 that the ions add to the mean, 0.86 comes from the vibration at 91 cm⁻¹ (kinetic energy 70% S and 30% Ga), 0.68 from that at 316 cm⁻¹ (72% S and 28% Ga) and 0.31 from that at 333 cm⁻¹ (80% S and 20% Ga). The lowest vibration that adds 0.1 or more is at 76 cm⁻¹ (58% Ga and 42% S), and adds 0.17. The polar vibrations' mean frequency, weighted by what each adds and taken over inverse squares, is 140 cm⁻¹.", "Optical vibrations at Γ, without the longitudinal shift, run from 76 to 421 cm⁻¹, and number 27. The lowest one's kinetic energy is 58% Ga and 42% S, and the highest one's 80% S and 20% Ga. With the field that a long polar wave brings, the highest frequency in any direction is 450 cm⁻¹, and that vibration's kinetic energy is 72% S and 28% Ga."]}, "run_times": {"this_calculation": ["Our DFT code, r²SCAN0 DFPT Γ-point phonons with their ground state (10 atoms, 16 k-points): 22 min on 16 vCPUs (AMD EPYC).", "Our DFT code, r²SCAN DFPT Γ-point phonons with their ground state, 2 runs (10 atoms): 17 s (16 k-points) and 19 s (72 k-points) on 16 vCPUs.", "Our DFT code, r²SCAN0 single point (10 atoms, 3×3×3 k-mesh): 14 s on 16 vCPUs (AMD EPYC).", "Our DFT code, r²SCAN0 DFPT permittivity and Born charges with their ground state (10 atoms, 3×3×3 k-mesh): 4.7 min on 16 vCPUs (AMD EPYC).", "Our DFT code, r²SCAN DFPT permittivity and Born charges with their ground state (10 atoms, 3×3×3 k-mesh): 16 s on 16 vCPUs (AMD EPYC).", "Our DFT code, r²SCAN DFPT permittivity and Born charges with their ground state (10 atoms, 72 k-points, further k-points of its own for the field's response): 14 s on 16 vCPUs (AMD EPYC).", "Together these used 7.5 vCPU-hours."]}}